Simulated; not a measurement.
{"formula": "CsMnPuCl6", "space_group": "P312", "property": "refractive index and optical absorption", "method": {"name": "r²SCAN+U+rVV10 by independent particles, moved to HSE06's gap, without excitons, local fields, phonons or spin–orbit coupling", "program": "dft", "known_error": "We have no test on magnets, and in our tests on 54 other crystals with direct gaps over 1.2 eV, it missed the refractive index measured below the gap by 3% on average."}, "notes": ["Spin–orbit coupling, which is left out, splits a partly filled f shell, and may change the gap and this spectrum markedly.", "The onsets share the error of HSE06's gap. We have no test on such magnets, and in our tests on four magnetic dioxides of actinides HSE06 missed the measured gap by 0.3 eV on average.", "The remaining notes are on the crystal's structure and ground state.", "A partly filled 5f shell has several states in r²SCAN, and a calculation can end in one that is up to 0.1 eV per atom above the lowest, with another gap and another ranking of the magnetic orders.", "r²SCAN puts the filled 5f levels of plutonium too high and the empty ones too low, so the real gap may be much wider than r²SCAN's, as it was by 1.5 to 2 eV in our tests of three dioxides.", "With spin–orbit coupling a gap in r²SCAN+U+rVV10 is usually too narrow, so it needn't be nearer the real one than the gap without.", "r²SCAN+U+rVV10 can choose the wrong magnetic order, or give one to a crystal that really has none."], "caution": "Some of these results are doubtful; see the notes after them.", "values": {"refractive_index_at_long_wavelengths": 1.6, "electronic_permittivity": 2.56, "refractive_index_at_589_nm": 1.62, "refractive_index_at_589_nm_by_polarisation": {"across c": 1.62, "along c": 1.6}, "birefringence_at_long_wavelengths": 0.022, "birefringence_at_589_nm": 0.024, "abbe_number": 52, "onset_of_direct_absorption_at_1_per_μm_eV": 5.68, "onset_above_band_gap_eV": 2.08, "onset_of_direct_absorption_at_10_per_μm_eV": 6.41, "direct_absorption_at_589_nm_per_μm": 0, "efficiency_of_an_ideal_solar_cell_0.5_μm_thick_by_direct_absorption_percent": 0.1}, "structure": {"cell": {"a": 6.866, "c": 7.567}, "sites": [["Cs", "1a", 0, 0, 0], ["Mn", "1d", "1/3", "2/3", 0.5], ["Pu", "1f", "2/3", "1/3", 0.5], ["Cl", "6l", 0.0195, 0.3812, 0.6976]], "relaxed_in": "r²SCAN+U+rVV10 (U = 1.7 eV on Mn)", "starting_structure": "a calculated one from the Alexandria database"}, "ground_state": {"method": "r²SCAN+U+rVV10", "program": "dft", "energy_above_hull_meV_per_atom": 70, "magnetic_order": "ferrimagnetic"}, "notes_on_the_results": {"notes": ["Every transition is moved up by 2.56 eV, which makes the least direct gap 3.65 eV, as in HSE06. The band gap in HSE06 is 3.60 eV, and without phonons nothing is absorbed between the two.", "The transition across r²SCAN+U+rVV10's least direct gap, at M, is forbidden or nearly so: its Kane energy 2|p|²/m is under 0.01 eV. No transition at that point up to 3.0 eV higher has a mean Kane energy of 1 eV.", "Direct absorption that is under 1 per μm, but can still matter in a thick piece, begins at the least direct gap of 3.65 eV.", "Some polarisation reaches 1 per μm at 3.98 eV, but from 4.05 to 5.66 eV none does, and only at 5.70 eV do they all. In between, the strongest absorption falls back to 0.00 per μm, at 4.82 eV.", "Up to 11 eV, the mean ε₂, smoothed by 0.1 eV, has a peak of 1.1 at 6.6 eV.", "The shift exceeds the gap that it corrects, so the strength of the absorption near the edge is uncertain. Where that absorption is strong, the index is uncertain too, even at long wavelengths. In a magnet one shift for all transitions is crude, and those within an ion's own shell, which colour many such crystals, are missing. Its magnetic order, with its orbitals, has less symmetry than the given structure, and so adds to any difference between polarisations. Domains, or warmth, would average that part out. With Pu, spin–orbit coupling could lower the edge by anything from almost nothing to about 1.2 eV, and no value from this spectrum is corrected for that. If p, d or f levels of Pu form a band edge, spin–orbit coupling mixes them, which can brighten a weak or forbidden transition, though not one that parity forbids, and can shrink the spread between polarisations. r²SCAN+U+rVV10 misplaces the f levels of Pu, so the transitions from or to them are unreliable.", "The order of its spins splits polarisations that the given structure makes alike, so the spread of the onsets is unsure, and the birefringence may owe something to that order.", "A weaker band lies below the main absorption, and the onset at 1 per μm may be either's.", "The remaining notes are on the crystal's structure and ground state.", "The ground state's moments on plutonium are the spins alone, without the orbital moments that spin–orbit coupling brings. The real moments on plutonium, and their order, may be quite different, or they may vanish.", "A distortion to a lower symmetry shifts atoms by up to 0.03 Å, which is averaged out in the structure that is given."]}, "run_times": {"this_property": ["HSE06 single point with band energies, 2 runs (9 atoms, 3×3×3 k-mesh, bands at 5 k-points, spin-polarised): 4.6 to 6.5 min each on 16 vCPUs (Intel Xeon).", "PBEsol+U single point, 2 runs (9 atoms, 12 k-points, spin-polarised): 12 to 29 s each on 4 vCPUs (Intel Xeon).", "PBEsol+U search for the lowest filling of the orbitals (9 atoms, 12 k-points, spin-polarised, light settings): 44 s on 4 vCPUs (Intel Xeon).", "r²SCAN+U+rVV10 single point with independent-particle optics, 2 runs (9 atoms, 144 k-points, spin-polarised): 2.9 min (1 k-point for the optics, 33 empty bands) and 10 min (71 empty bands, k·p interpolation between the k-points) on 16 vCPUs (Intel Xeon).", "Together these used 6.6 vCPU-hours."]}}